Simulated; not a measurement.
{"formula": "SnAs4Se7", "space_group": "P-3m1", "property": "Bader charges", "method": {"name": "r²SCAN+rVV10, with Bader's analysis of the density", "program": "our DFT code", "known_error": "In our tests on over 100 crystals, our DFT code's and VASP's mean charges of an element differed by 0.01 e in the median, and by about 0.3 e at most, in perchlorates, where our DFT code's match a calculation with all the electrons."}, "notes": ["Sites are numbered by element in the order of the structure's list, and are given only where an element's atoms differ by 0.05 e or more.", "A Bader charge is not an oxidation state: in a salt it's usually smaller, and in an alloy it also counts how the atoms share the space.", "Our own script averages the atoms' charges, and gives any maximum of the density on a bond between two like atoms of a non-metal or metalloid to those atoms.", "The values leave out spin–orbit coupling."], "caution": "The crystal's structure or ground state is in some doubt; see the notes after the results.", "values": {"mean_charges_e": {"Sn": 0.92, "As": 0.61, "Se": -0.48}, "charges_of_unlike_sites_e": {"Se1": -0.5, "Se2": -0.36, "Se3": -0.36, "Se4": -0.7}, "mean_basin_volumes_Å3": {"Sn": 21.4, "As": 17.9, "Se": 27.2}}, "structure": {"cell": {"a": 3.837, "c": 22.207}, "sites": [["Sn", "1a", 0, 0, 0], ["As", "2d", "1/3", "2/3", 0.1644], ["As", "2d", "1/3", "2/3", 0.4222], ["Se", "1b", 0, 0, 0.5], ["Se", "2c", 0, 0, 0.2275], ["Se", "2d", "1/3", "2/3", 0.6422], ["Se", "2d", "1/3", "2/3", 0.9148]], "relaxed_in": "r²SCAN+rVV10", "starting_structure": "a calculated one from the Alexandria database"}, "ground_state": {"method": "r²SCAN+rVV10", "program": "our DFT code", "energy_above_hull_meV_per_atom": 66, "magnetic_order": "none"}, "notes_on_the_results": {"notes": ["The remaining notes are on the crystal's structure and ground state.", "In r²SCAN+rVV10, a gap as narrow as this crystal's is often half the real one, or less."]}, "run_times": {"this_property": ["Our DFT code, r²SCAN+rVV10 single point with Bader charges (12 atoms, 200 k-points): 32 s on 4 vCPUs (AMD EPYC)."]}}